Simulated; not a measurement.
{"formula": "Rh3Si4", "space_group": "Pnma", "property": "orbital make-up of the electronic states", "method": {"name": "r²SCAN, with Löwdin's projections of the states", "program": "our DFT code", "known_error": "In our tests on 61 crystals, our DFT code and VASP agreed within 0.05 eV on a centre and 1 point on a share nine times in ten, but another choice of orbitals often changes a share by 10 to 60% of itself, and typically moves a centre by 0.1 eV, or by 0.3 for an early metal's d and 0.7 for a metal's p."}, "notes": ["Our DFT code projects the states on free atoms' orbitals, made orthogonal by Löwdin's method, and our own script averages over energy, so counts and shares are approximate.", "A shell's centre is the mean energy of the middle 80% of its filled states, over all its element's atoms, and its marks are the means around their 10% and 90% points. Its count includes its share of the bonds, so a formally empty shell has one too.", "Energies are from the Fermi level, and states are counted down to −12 eV, or −17 for Si 3p. A shell may have gaps between its marks, so its centre is a mean and needn't be a level. Weight in a distant band can pull a mark far out, and the centre too.", "Densities of states are of both spins, and are converged to about 5%, except beside narrow peaks and in dips. Those at the Fermi level are averaged over about 0.1 eV, so beside a steep edge they take in its tail.", "The rest of the states lies in shells that aren't named, such as most elements' outer s, or in no orbital, as between the atoms. Most metals' empty p shells aren't projected on, so their neighbours' counts and shares take in part of that weight."], "values": {"filled_shells": {"Rh 4d": {"electrons_per_atom": 8.4, "centre_eV": -3.85, "lower_mark_eV": -6.5, "upper_mark_eV": -1.8}, "Si 3p": {"electrons_per_atom": 2.6, "centre_eV": -4.8, "lower_mark_eV": -9.2, "upper_mark_eV": -1.4}}, "states_at_the_fermi_level_per_eV_per_atom": 0.12, "mean_states_per_eV_per_atom_in_ranges_from_the_fermi_level": {"−1.5 to 0 eV": 0.31, "−0.3 to 0 eV": 0.13, "0 to 0.3 eV": 0.14, "0 to 1.5 eV": 0.29}, "shares_at_the_fermi_level_percent": {"Si 3p": 43, "Rh 4d": 42, "the rest": 15}, "states_at_the_fermi_level_per_eV_per_atom_of_its_element": {"Rh 4d": 0.12, "Si 3p": 0.092}}, "structure": {"cell": {"a": 18.81, "b": 3.622, "c": 5.828}, "sites": [["Rh", "4c", 0.0322, 0.25, 0.1884], ["Rh", "4c", 0.1763, 0.25, 0.0051], ["Rh", "4c", 0.3256, 0.25, 0.1147], ["Si", "4c", 0.1431, 0.25, 0.3881], ["Si", "4c", 0.2683, 0.25, 0.7231], ["Si", "4c", 0.4098, 0.25, 0.4296], ["Si", "4c", 0.4507, 0.25, 0.9806]], "relaxed_in": "r²SCAN", "starting_structure": "a calculated one from the Materials Project"}, "ground_state": {"method": "r²SCAN", "program": "our DFT code", "energy_above_hull_meV_per_atom": 0, "magnetic_order": "none"}, "notes_on_the_results": {"notes": ["Within 1.5 eV of the Fermi level the density of states, per eV and atom and averaged over about 0.1 eV, is highest (0.53) at −1.25 eV. Within 1.5 eV of the Fermi level it is lowest (0.12) at the Fermi level."]}, "run_times": {"this_property": ["Our DFT code, r²SCAN single point with density of states (28 atoms, 180 k-points, 792-point k-mesh for the density of states): 80 s on 16 vCPUs (AMD EPYC)."]}}